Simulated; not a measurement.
{"material": "AgMg(110) on PdSi(011) (MnP structure)", "family": "metal films on silicides and a germanide", "design": {"metal": "AgMg(110)", "substrate": "PdSi(011)"}, "interface": "AgMg(110) on PdSi(011) (MnP structure)", "metal_structure": "caesium chloride", "model": "A clean film on a clean face, at 0 K. It is strained to a common cell with at least six of its atoms to a layer, and never to a smaller one or a multiple of that, even where the two lattices match, so it usually meets the face at many different sites. The work of adhesion is the work to part them, or twice the metal's surface energy if that is less. The contact angle follows from it by the Young–Dupré equation.", "method": "r²SCAN+rVV10 with PAW at 450 eV, in the DFT code. The learned potential PET-MAD searched for the face's reconstruction and the film's placing, and DFT relaxed the lowest that it found, with the ceramic's lower half held and the film's outer layers rigid. There is no dipole correction. Each material's crystal and surface energy, and an insulator's band edges, were calculated once beforehand, and aren't among this design's timed runs.", "check_against_measurements": {"summary": "No measurement of wetting was found for these crystals, so the values are unchecked. On insulating oxides and halides, the same method's changes were 0.73 J/m² off, against 0.84 for predicting none.", "properties": {}}, "warnings": ["The film is perfectly ordered, and none of its elements is let gather at a face. Its contact angle is only formal."], "work_of_adhesion_J_per_m2": 2.15, "work_to_part_J_per_m2": 2.15, "work_to_part_before_sides_relax_J_per_m2": 2.31, "work_to_part_by_PET_MAD_J_per_m2": 1.87, "given_back_as_sides_relax_J_per_m2": {"film": 0.11, "ceramic": 0.06}, "contact_angle_degrees": 14, "metal_surface_energy_J_per_m2": 1.09, "ceramic_surface_energy_mean_of_both_faces_J_per_m2": 1.44, "first_layer_above_highest_ceramic_atom_angstrom": 1.93, "first_layer_to_nearest_ceramic_atom": {"Ag–Si": {"least_angstrom": 2.46, "mean_angstrom": 2.6, "film_atoms": 8, "film_atoms_near_the_least": 7, "near_means_within_angstrom": 0.35}, "Ag–Pd": {"least_angstrom": 3.05, "mean_angstrom": 3.4, "film_atoms": 8, "film_atoms_near_the_least": 4, "near_means_within_angstrom": 0.35}, "Mg–Si": {"least_angstrom": 2.66, "mean_angstrom": 2.86, "film_atoms": 8, "film_atoms_near_the_least": 6, "near_means_within_angstrom": 0.35}, "Mg–Pd": {"least_angstrom": 2.69, "mean_angstrom": 2.83, "film_atoms": 8, "film_atoms_near_the_least": 8, "near_means_within_angstrom": 0.35}}, "in_the_top_angstrom_of_a_cell_of_the_bare_face": "2 Si and 2 Pd", "area_angstrom2": 117.5, "film_principal_strains": [0.0245, -0.0621], "angle_as_laid_between_film_shortest_in_plane_bond_and_face_shortest_repeat_degrees": 0.0, "k_mesh": [5, 1, 1], "crystals": ["PdSi is indexed in Pnma, with a = 5.577 Å, b = 3.423 Å, c = 6.132 Å, as DFT relaxed it. It started from the Crystallography Open Database's entry 1527349, which PET-MAD relaxed first.", "AgMg is indexed in Pm-3m, with a = 3.288 Å, as DFT relaxed it. It started from the Crystallography Open Database's entry 1509456, which PET-MAD relaxed first."], "structure_relaxed_by_PET_MAD": {"cell_angstrom": [[5.577, 0.0, 0.0], [0.0, 21.068, 0.0], [0.0, 0.0, 27.701]], "elements": ["Si", "Si", "Si", "Si", "Si", "Si", "Pd", "Pd", "Pd", "Pd", "Pd", "Pd", "Pd", "Pd", "Pd", "Pd", "Pd", "Pd", "Si", "Si", "Si", "Si", "Si", "Si", "Si", "Si", "Si", "Si", "Si", "Si", "Pd", "Pd", "Pd", "Pd", "Pd", "Pd", "Pd", "Pd", "Pd", "Pd", "Pd", "Pd", "Si", "Si", "Si", "Si", "Si", "Si", "Si", "Si", "Si", "Si", "Si", "Si", "Pd", "Pd", "Pd", "Pd", "Pd", "Pd", "Pd", "Pd", "Pd", "Pd", "Pd", "Pd", "Si", "Si", "Si", "Si", "Si", "Si", "Mg", "Mg", "Mg", "Mg", "Mg", "Mg", "Mg", "Mg", "Ag", "Ag", "Ag", "Ag", "Ag", "Ag", "Ag", "Ag", "Mg", "Mg", "Mg", "Mg", "Mg", "Mg", "Mg", "Mg", "Ag", "Ag", "Ag", "Ag", "Ag", "Ag", "Ag", "Ag", "Mg", "Mg", "Mg", "Mg", "Mg", "Mg", "Mg", "Mg", "Ag", "Ag", "Ag", "Ag", "Ag", "Ag", "Ag", "Ag", "Mg", "Mg", "Mg", "Mg", "Mg", "Mg", "Mg", "Mg", "Ag", "Ag", "Ag", "Ag", "Ag", "Ag", "Ag", "Ag"], "positions_angstrom": [[4.635, 6.199, 5.5], [4.635, 13.222, 5.5], [4.635, 20.245, 5.5], [3.731, 2.688, 5.5], [3.731, 9.711, 5.5], [3.731, 16.734, 5.5], [5.573, 1.294, 6.296], [5.573, 8.316, 6.296], [5.573, 15.339, 6.296], [2.793, 4.805, 6.297], [2.793, 11.828, 6.297], [2.793, 18.851, 6.297], [5.515, 4.104, 6.508], [5.515, 11.127, 6.508], [5.515, 18.15, 6.508], [2.851, 0.593, 6.507], [2.851, 7.616, 6.507], [2.851, 14.638, 6.507], [0.992, 6.2, 7.184], [0.992, 13.223, 7.184], [0.992, 20.246, 7.184], [1.798, 2.689, 7.184], [1.798, 9.712, 7.184], [1.798, 16.735, 7.184], [4.572, 0.63, 8.362], [4.572, 7.652, 8.362], [4.572, 14.675, 8.362], [3.793, 4.141, 8.362], [3.793, 11.164, 8.362], [3.793, 18.186, 8.362], [0.02, 2.733, 9.105], [0.02, 9.756, 9.105], [0.02, 16.779, 9.105], [2.768, 6.244, 9.105], [2.768, 13.267, 9.105], [2.768, 20.29, 9.105], [5.555, 5.612, 9.506], [5.572, 12.645, 9.44], [5.56, 19.652, 9.422], [2.792, 2.124, 9.417], [2.81, 9.125, 9.407], [2.809, 16.152, 9.462], [0.946, 0.696, 10.194], [1.013, 7.72, 10.165], [1.01, 14.738, 10.204], [1.773, 4.193, 10.296], [1.828, 11.221, 10.225], [1.784, 18.245, 10.205], [4.607, 2.244, 11.361], [4.586, 9.251, 11.328], [4.606, 16.248, 11.357], [3.736, 5.694, 11.394], [3.767, 12.755, 11.35], [3.771, 19.73, 11.327], [0.023, 4.332, 12.299], [0.071, 11.333, 12.006], [0.039, 18.368, 12.068], [2.742, 0.772, 11.908], [2.738, 7.856, 12.056], [2.769, 14.852, 12.145], [-0.036, 0.091, 12.396], [-0.034, 7.139, 12.248], [0.019, 14.126, 12.33], [2.792, 3.59, 12.444], [2.831, 10.66, 12.406], [2.78, 17.651, 12.315], [0.912, 2.18, 13.114], [0.889, 9.267, 13.094], [0.846, 16.288, 13.148], [1.862, 5.828, 13.152], [1.903, 12.78, 13.141], [1.908, 19.821, 13.119], [1.68, 3.795, 15.121], [3.462, 22.114, 14.498], [3.166, 8.983, 14.75], [4.923, 6.174, 14.788], [0.134, 11.442, 14.828], [2.516, 17.024, 15.103], [4.078, 14.276, 14.688], [-0.335, 19.369, 14.76], [2.199, 6.458, 15.522], [4.472, 3.499, 15.165], [2.984, 11.75, 15.262], [0.281, 8.759, 15.449], [1.295, 14.248, 15.209], [2.543, 19.691, 15.5], [5.277, 16.7, 15.412], [0.615, 22.062, 15.319], [3.269, 4.925, 17.563], [-0.192, 2.402, 17.593], [4.458, 10.294, 17.491], [1.209, 7.661, 17.729], [2.342, 12.96, 17.608], [3.957, 18.192, 17.549], [0.49, 15.484, 17.669], [1.64, 20.84, 17.693], [0.44, 5.047, 17.414], [2.628, 2.264, 17.273], [1.674, 10.332, 17.437], [4.024, 7.589, 17.372], [-0.49, 12.946, 17.206], [1.156, 18.152, 17.509], [3.292, 15.504, 17.333], [4.434, 20.892, 17.306], [1.464, 3.696, 19.876], [3.555, 22.13, 19.876], [2.858, 8.963, 19.876], [4.95, 6.329, 19.876], [0.767, 11.596, 19.876], [2.161, 16.864, 19.876], [4.252, 14.23, 19.876], [0.07, 19.497, 19.876], [2.161, 6.329, 19.876], [4.252, 3.696, 19.876], [3.555, 11.596, 19.876], [0.07, 8.963, 19.876], [1.464, 14.23, 19.876], [2.858, 19.497, 19.876], [4.95, 16.864, 19.876], [0.767, 22.131, 19.876], [3.207, 5.013, 22.201], [-0.279, 2.379, 22.201], [4.601, 10.28, 22.201], [1.116, 7.646, 22.201], [2.51, 12.913, 22.201], [3.904, 18.18, 22.201], [0.418, 15.547, 22.201], [1.813, 20.814, 22.201], [0.418, 5.013, 22.201], [2.51, 2.379, 22.201], [1.813, 10.28, 22.201], [3.904, 7.646, 22.201], [-0.279, 12.913, 22.201], [1.116, 18.18, 22.201], [3.207, 15.547, 22.201], [4.601, 20.814, 22.201]]}, "structure_relaxed_by_DFT": {"cell_angstrom": [[5.577, 0.0, 0.0], [0.0, 21.068, 0.0], [0.0, 0.0, 27.701]], "elements": ["Si", "Si", "Si", "Si", "Si", "Si", "Pd", "Pd", "Pd", "Pd", "Pd", "Pd", "Pd", "Pd", "Pd", "Pd", "Pd", "Pd", "Si", "Si", "Si", "Si", "Si", "Si", "Si", "Si", "Si", "Si", "Si", "Si", "Pd", "Pd", "Pd", "Pd", "Pd", "Pd", "Pd", "Pd", "Pd", "Pd", "Pd", "Pd", "Si", "Si", "Si", "Si", "Si", "Si", "Si", "Si", "Si", "Si", "Si", "Si", "Pd", "Pd", "Pd", "Pd", "Pd", "Pd", "Pd", "Pd", "Pd", "Pd", "Pd", "Pd", "Si", "Si", "Si", "Si", "Si", "Si", "Mg", "Mg", "Mg", "Mg", "Mg", "Mg", "Mg", "Mg", "Ag", "Ag", "Ag", "Ag", "Ag", "Ag", "Ag", "Ag", "Mg", "Mg", "Mg", "Mg", "Mg", "Mg", "Mg", "Mg", "Ag", "Ag", "Ag", "Ag", "Ag", "Ag", "Ag", "Ag", "Mg", "Mg", "Mg", "Mg", "Mg", "Mg", "Mg", "Mg", "Ag", "Ag", "Ag", "Ag", "Ag", "Ag", "Ag", "Ag", "Mg", "Mg", "Mg", "Mg", "Mg", "Mg", "Mg", "Mg", "Ag", "Ag", "Ag", "Ag", "Ag", "Ag", "Ag", "Ag"], "positions_angstrom": [[4.635, 6.199, 5.5], [4.635, 13.222, 5.5], [4.635, 20.245, 5.5], [3.731, 2.688, 5.5], [3.731, 9.711, 5.5], [3.731, 16.734, 5.5], [5.573, 1.294, 6.296], [5.573, 8.316, 6.296], [5.573, 15.339, 6.296], [2.793, 4.805, 6.297], [2.793, 11.828, 6.297], [2.793, 18.851, 6.297], [5.515, 4.104, 6.508], [5.515, 11.127, 6.508], [5.515, 18.15, 6.508], [2.851, 0.593, 6.507], [2.851, 7.616, 6.507], [2.851, 14.638, 6.507], [0.992, 6.2, 7.184], [0.992, 13.223, 7.184], [0.992, 20.246, 7.184], [1.798, 2.689, 7.184], [1.798, 9.712, 7.184], [1.798, 16.735, 7.184], [4.572, 0.63, 8.362], [4.572, 7.652, 8.362], [4.572, 14.675, 8.362], [3.793, 4.141, 8.362], [3.793, 11.164, 8.362], [3.793, 18.186, 8.362], [0.02, 2.733, 9.105], [0.02, 9.756, 9.105], [0.02, 16.779, 9.105], [2.768, 6.244, 9.105], [2.768, 13.267, 9.105], [2.768, 20.29, 9.105], [5.548, 5.609, 9.468], [5.562, 12.652, 9.421], [5.55, 19.656, 9.406], [2.799, 2.137, 9.41], [2.82, 9.134, 9.398], [2.815, 16.15, 9.437], [0.956, 0.691, 10.188], [1.016, 7.713, 10.162], [1.02, 14.736, 10.217], [1.763, 4.2, 10.284], [1.814, 11.223, 10.218], [1.776, 18.239, 10.204], [4.586, 2.25, 11.377], [4.584, 9.266, 11.345], [4.599, 16.263, 11.373], [3.746, 5.711, 11.391], [3.781, 12.763, 11.368], [3.775, 19.744, 11.346], [0.019, 4.34, 12.273], [0.079, 11.352, 12.03], [0.046, 18.378, 12.092], [2.726, 0.787, 11.922], [2.733, 7.86, 12.06], [2.769, 14.859, 12.155], [-0.055, 0.108, 12.382], [-0.039, 7.156, 12.252], [0.01, 14.151, 12.356], [2.79, 3.618, 12.436], [2.839, 10.67, 12.388], [2.794, 17.673, 12.319], [0.916, 2.194, 13.098], [0.912, 9.278, 13.078], [0.871, 16.302, 13.126], [1.845, 5.837, 13.136], [1.897, 12.789, 13.14], [1.879, 19.835, 13.11], [1.69, 3.803, 15.109], [3.455, 22.117, 14.497], [3.182, 8.99, 14.728], [4.919, 6.159, 14.764], [0.128, 11.448, 14.832], [2.493, 17.02, 15.104], [4.05, 14.257, 14.713], [-0.327, 19.398, 14.785], [2.208, 6.473, 15.488], [4.482, 3.502, 15.113], [2.986, 11.718, 15.244], [0.282, 8.751, 15.409], [1.267, 14.233, 15.207], [2.553, 19.692, 15.472], [5.25, 16.708, 15.35], [0.604, 22.069, 15.295], [3.253, 4.907, 17.533], [-0.156, 2.426, 17.551], [4.375, 10.279, 17.44], [1.26, 7.694, 17.685], [2.381, 12.973, 17.563], [3.959, 18.202, 17.511], [0.488, 15.495, 17.613], [1.637, 20.849, 17.648], [0.423, 5.092, 17.369], [2.683, 2.228, 17.186], [1.578, 10.389, 17.4], [4.078, 7.55, 17.312], [-0.444, 12.915, 17.245], [1.151, 18.16, 17.466], [3.301, 15.513, 17.304], [4.442, 20.899, 17.283], [1.462, 3.703, 19.823], [3.553, 22.138, 19.823], [2.856, 8.97, 19.823], [4.947, 6.337, 19.823], [0.765, 11.604, 19.823], [2.159, 16.871, 19.823], [4.25, 14.238, 19.823], [0.068, 19.504, 19.823], [2.159, 6.337, 19.823], [4.25, 3.703, 19.823], [3.553, 11.604, 19.823], [0.068, 8.97, 19.823], [1.462, 14.238, 19.823], [2.856, 19.504, 19.823], [4.947, 16.871, 19.823], [0.765, 22.138, 19.823], [3.204, 5.02, 22.148], [-0.281, 2.387, 22.148], [4.599, 10.287, 22.148], [1.113, 7.654, 22.148], [2.507, 12.921, 22.148], [3.902, 18.188, 22.148], [0.416, 15.554, 22.148], [1.81, 20.821, 22.148], [0.416, 5.02, 22.148], [2.507, 2.387, 22.148], [1.81, 10.287, 22.148], [3.902, 7.654, 22.148], [-0.281, 12.921, 22.148], [1.113, 18.188, 22.148], [3.204, 15.554, 22.148], [4.599, 20.821, 22.148]]}, "run_times": ["search of a film's placings with PET-MAD (136 atoms): 123 s on 16 vCPUs (AMD EPYC).", "r²SCAN+rVV10 relaxation of a slab, 5 runs (64 to 136 atoms): 43 to 393 s each on 16 vCPUs (AMD EPYC, Intel Xeon)."]}